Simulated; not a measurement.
{"formula": "TiV7O12", "space_group": "P1", "property": "band gap", "method": {"name": "HSE06, without phonons or spin–orbit coupling", "program": "dft", "known_error": "In our tests on seven magnetic oxides of Ti or V, HSE06's gap was 0.9 to 2.2 eV wider than the measured one."}, "notes": ["HSE06 can hold up moments and open a false gap in a compound that is really a metal, as many with one d electron or a mixed valence are.", "The remaining notes are on the crystal's structure and ground state.", "r²SCAN+U can choose the wrong magnetic order, or give one to a crystal that really has none."], "caution": "The crystal's structure or ground state is in some doubt; see the notes after the results.", "values": {"band_gap_eV": 1.07, "gap_type": null, "least_direct_gap_eV": null, "sizes_of_the_largest_moments_within_atomic_spheres_μB": {"V": 1.82}}, "structure": {"cell": {"a": 5.021, "b": 5.482, "c": 7.461, "alpha": 96.56, "beta": 90, "gamma": 89.73}, "sites": [["Ti", "1a", -0.0074, 0.0037, -0.0022], ["V", "1a", -0.0054, 0.4114, 0.2979], ["V", "1a", 0.4973, 0.5171, 0.4896], ["V", "1a", 0.4956, 0.9069, 0.7904], ["V", "1a", 0.4953, 0.5067, 0.9921], ["V", "1a", 0.501, 0.9005, 0.3005], ["V", "1a", 0.9962, 0.0157, 0.4921], ["V", "1a", 0.9969, 0.4061, 0.7929], ["O", "1a", 0.1491, 0.3611, 0.5505], ["O", "1a", 0.1451, 0.0566, 0.2317], ["O", "1a", 0.1806, 0.7122, 0.8986], ["O", "1a", 0.3058, 0.2001, 0.8969], ["O", "1a", 0.3403, 0.8668, 0.5503], ["O", "1a", 0.3396, 0.5507, 0.2338], ["O", "1a", 0.6445, 0.5582, 0.7438], ["O", "1a", 0.6611, 0.8626, 0.043], ["O", "1a", 0.6918, 0.2111, 0.3935], ["O", "1a", 0.8144, 0.7117, 0.3956], ["O", "1a", 0.8499, 0.0586, 0.7451], ["O", "1a", 0.843, 0.3559, 0.0405]], "relaxed_in": "r²SCAN+U (U = 1.4 eV on Ti and 1 eV on V)", "starting_structure": "a guess, made by putting other elements into another crystal's structure, and relaxing or resizing it with learned potentials"}, "ground_state": {"method": "r²SCAN+U", "program": "dft", "energy_above_hull_meV_per_atom": 2, "band_gap_eV": 0.5, "magnetic_order": "antiferromagnetic"}, "notes_on_the_results": {"notes": ["Whether the gap is direct is left open, since the calculated cell, of 40 atoms, is nearly 4 copies of a smaller one, whose bands it folds together.", "The remaining notes are on the crystal's structure and ground state.", "Against the structure on which the magnetic orders were first compared, the lowest one's relaxation strains the crystal by up to 1.1% and shifts atoms by up to 0.08 Å."]}, "run_times": {"this_property": ["HSE06 single point with band energies (40 atoms, 16 k-points, bands at 1 k-point, spin-polarised): 4.0 min on 16 vCPUs (AMD EPYC)."]}}